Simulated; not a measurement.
{"formula": "Cd2P2Se6", "space_group": "R-3", "property": "band gap under pressure", "method": {"name": "r²SCAN+rVV10, from cells of slightly less and more volume with the shape and atoms relaxed, at 0 K", "program": "dft", "known_error": "In our tests of r²SCAN on nine mostly stiff crystals without moments, the gap's dE/d ln V was on average 1.0 eV from the measured one and its dE/dP 7 meV per GPa, though a soft crystal's error per GPa can be many times that."}, "notes": ["Its molecules, chains or layers are only weakly bound to one another, so the modulus, and any slope per GPa, is rough.", "The remaining notes are on the crystal's structure and ground state.", "The gap in r²SCAN+rVV10 is typically 20 to 30% too narrow, by our tests."], "values": {"gap_slope_with_pressure_meV_per_GPa": 76.2, "gap_slope_with_log_volume_eV": -1.78, "least_direct_gap_slope_with_log_volume_eV": -1.1, "hydrostatic_bulk_modulus_GPa": 23.3}, "structure": {"cell": {"a": 6.519, "c": 20.222}, "sites": [["Cd", "6c", 0, 0, 0.1721], ["P", "6c", 0, 0, 0.4441], ["Se", "18f", 0.013, 0.3281, 0.5875]], "relaxed_in": "r²SCAN+rVV10", "starting_structure": "a calculated one from the Materials Project"}, "ground_state": {"method": "r²SCAN+rVV10", "program": "dft", "energy_above_hull_meV_per_atom": 0, "band_gap_eV": 1.64, "magnetic_order": "none"}, "notes_on_the_results": {"notes": ["With 2% less and more volume (steps of 0.02 in ln V), and the shape and atoms relaxed, the pressure changes by +0.52 and −0.42 GPa, which is a bulk modulus of 23.3 GPa. Each 1% of volume changes a by 0.14% and c by 0.73%.", "The r²SCAN+rVV10 gap changes by +38 meV when squeezed and by −33 meV when stretched, so dE/d ln V is −1.78 eV and dE/dP is 76.2 meV per GPa.", "The least direct gap changes by +23 meV when squeezed and by −21 meV when stretched, so its dE/d ln V is −1.10 eV and its dE/dP is 47.2 meV per GPa."]}, "run_times": {"this_property": ["r²SCAN+rVV10 relaxation in a fixed cell, 5 runs (10 atoms, 196 k-points): from 9 s (1 step) to 21 s (5 steps) on 16 vCPUs (AMD EPYC), summing to 68 s.", "r²SCAN+rVV10 single point with band energies, 3 runs (10 atoms, 50 k-points): from 15 s (bands at 37 k-points) to 17 s (bands at 40 k-points) on 4 vCPUs (AMD EPYC), summing to 48 s.", "Together these used 21 vCPU-minutes."]}}